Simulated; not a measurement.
{"formula": "LuH2", "space_group": "Fm-3m", "property": "phonon-limited electrical resistivity", "method": {"name": "Harmonic phonons and their coupling to the electrons by linear response in r²SCAN, without spin–orbit coupling, and then the Boltzmann equation, whose result our own script scales to the converged plasma energy", "program": "dft", "known_error": "In our tests it gave 0.35 to 1.6 times the measured resistivities of 37 compounds, and typically 0.85 times."}, "notes": ["The mesh of phonons stands for a supercell 14 Å wide. The electrons' smearing of 0.4 eV, with which the phonons were calculated, can hide a weak charge-density wave. For the sums over the Fermi surface, the phonons and their coupling were interpolated onto a much denser mesh.", "The wire is a square one along an edge of the cubic cell, whose walls scatter every electron diffusely. Wires in other directions may differ: in our two tests on cubic metals, they gave up to 7% more in NiAl, and about twice as much in ReO₃.", "In our tests on 20 superconductors, λ in r²SCAN was typically 1.5 times the value inferred from experiment."], "caution": "Some of these results are doubtful; see the notes after them.", "values": {"resistivity_300K_microohm_cm": 14, "resistivity_rise_300K_percent_per_K": 0.4, "resistivity_77K_microohm_cm": 2.3, "resistivity_of_8nm_wire_along_best_of_three_axes_300K_microohm_cm": 24, "current_weighted_mean_free_path_300K_nm": 10, "drude_lifetime_300K_fs": 13, "electronic_thermal_conductivity_by_wiedemann_franz_300K_W_per_m_K": 54, "plasma_energy_eV": 5.3, "root_mean_square_fermi_speed_1e6_m_per_s": 0.78, "states_of_both_spins_at_fermi_level_per_eV_per_atom": 0.18, "electron_phonon_coupling_lambda": 0.32, "transport_electron_phonon_coupling": 0.42, "phonon_energy_below_which_half_of_the_transport_coupling_lies_meV": 15, "phonon_energy_below_which_half_of_the_resistivity_at_77K_lies_meV": 15}, "measured": ["The measured resistivity is about 9.3 μΩ cm, at room temperature, by the four-probe method, on a single large grain (Wang et al., arXiv:2304.00558, 2023).", "A measured resistivity includes scattering by defects, and in a magnet by spins.", "Measured: resistivity 9.3 μΩ cm (cubic fluorite, 295 K, four-probe resistivity)."], "structure": {"cell": {"a": 4.993}, "sites": [["Lu", "4a", 0, 0, 0], ["H", "8c", 0.25, 0.25, 0.25]], "relaxed_in": "r²SCAN", "starting_structure": "a measured one from the Crystallography Open Database"}, "ground_state": {"method": "r²SCAN", "program": "dft", "energy_above_hull_meV_per_atom": 0, "magnetic_order": "none"}, "notes_on_the_results": {"notes": ["In μΩ cm, the resistivity is 1207 times the transport coupling, λ_tr, over the square of the plasma energy in eV, times 0.77 for how fully 300 K excites the phonons, and times 0.96 for the rest: the current favours the states that scatter least, and the bands change within kT of the Fermi level. The rise with temperature and the value at 77 K are by Ziman's formula, which at 77 K lay 10 to 80% above the full Boltzmann equation in our tests.", "The mean free path isn't scaled to the converged plasma energy, and its convergence with the mesh for the Fermi surface wasn't checked. With an eighth of the points on the mesh for the Fermi surface, the resistivity comes out 1% lower, and the wire's differs by 1%. The full mesh's density of states is within 3% of the converged one. The phonons' own mesh wasn't refined."]}, "run_times": {"this_property": ["r²SCAN single point (3 atoms, 7×7×7 k-mesh): 5 s on 4 vCPUs (Intel Xeon).", "r²SCAN relaxation, 2 runs (3 atoms, 2 steps): 14 s (11×11×11 k-mesh) and 17 s (19×19×19 k-mesh) on 4 vCPUs (Intel Xeon).", "r²SCAN DFPT electron–phonon coupling with its ground state, Boltzmann resistivity and Eliashberg equations (3 atoms, 12×12×12 k-mesh, 4×4×4 q-mesh, 34×34×34 fine k- and q-mesh): 3.3 min on 16 vCPUs (Intel Xeon).", "Together these used 56 vCPU-minutes."]}}